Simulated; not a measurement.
{"formula": "KCeAuS3", "space_group": "Cmcm", "property": "band gap", "method": {"name": "HSE06, without phonons or spin–orbit coupling, but for the values that name the coupling", "program": "dft", "known_error": "In our three tests on gaps that end in an empty f level, HSE06 without spin–orbit coupling lay 0 to 1.1 eV above the measured optical gap."}, "notes": ["The change that spin–orbit coupling makes to the gap is from HSE06 made self-consistent with it.", "Coordinates of k are in the reciprocal axes of the conventional cell.", "The remaining notes are on the crystal's structure and ground state.", "r²SCAN leaves the 4f electron of trivalent Ce at the Fermi level, which can make an insulator a metal. A partly filled 4f shell has several states in r²SCAN, and a calculation can end in one that is up to 0.1 eV per atom above the lowest."], "caution": "The crystal's structure or ground state is in some doubt; see the notes after the results.", "values": {"band_gap_eV": 1.8, "gap_type": "indirect", "valence_top_at": "zone-boundary point k = (0, 1, 0)", "conduction_bottom_at": "zone-boundary point k = (0.5, 0.5, 0)", "least_direct_gap_eV": 1.95, "least_direct_gap_at": "zone-boundary point k = (0, 1, 0)", "band_gap_with_spin_orbit_eV": 1.64, "least_direct_gap_with_spin_orbit_eV": 1.77}, "structure": {"cell": {"a": 4.095, "b": 13.785, "c": 10.43}, "sites": [["K", "4c", 0, 0.2594, 0.25], ["Ce", "4a", 0, 0, 0], ["Au", "4c", 0, 0.5538, 0.25], ["S", "4c", 0, 0.9356, 0.25], ["S", "8f", 0, 0.3695, 0.5426]], "relaxed_in": "r²SCAN+rVV10", "starting_structure": "a calculated one, made by putting other elements into a structure from the Materials Project or the Crystallography Open Database and relaxing it with the learned potential PET-OMat"}, "ground_state": {"method": "r²SCAN+rVV10", "program": "dft", "energy_above_hull_meV_per_atom": 17, "band_gap_eV": 0.97, "band_gap_with_spin_orbit_eV": 0.82, "magnetic_order": "none"}, "notes_on_the_results": {"notes": ["The remaining notes are on the crystal's structure and ground state.", "Its Ce comes out tetravalent, with no moment, which is doubtful in a compound without N, O, F or Cl: in our tests Ce was trivalent in all 30 such compounds that had a gap and a measured structure, though most of their formulas ask for that. So the real crystal, if it exists, may have moments on Ce, and then a narrower gap or none, whatever the method's usual error."]}, "run_times": {"this_property": ["HSE06 single point with band energies, 2 runs (12 atoms): 88 s (12 k-points, bands at 1 k-point) and 4.2 min (81 k-points, bands at 6 k-points) on 16 vCPUs (Intel Xeon).", "HSE06+SOC single point with band energies (12 atoms, 12 k-points, bands at 1 k-point): 2.1 min on 16 vCPUs (AMD EPYC).", "Together these used 2.1 vCPU-hours."]}}